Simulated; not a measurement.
{"formula": "Y3Ag2Al7", "space_group": "R-3m", "property": "dilute substitutional solute", "of": {"solute": "Mn"}, "method": {"name": "r²SCAN supercell, relaxed in a fixed cell and corrected for its strain", "program": "dft", "known_error": "In pure non-magnetic metals, plain r²SCAN missed 22 measured heats of solution by 0.13 eV on average and up to 0.5, 32 changes of volume by 0.6 Å³ and up to 3.8, with transition metals' the worst, and 18 bindings with a vacancy by 0.07 eV and up to 0.2, and all three heats at saturation were 0.3 to 0.7 eV too high; no compound was checked."}, "notes": ["One atom of Mn took the place of one of Ag or Al or Y in a supercell of 48 atoms that repeats every 10.8 Å, and the atoms were relaxed in the fixed cell. Each of five unlike sites was calculated.", "An element's sites are numbered in the order in which the structure lists them."], "caution": "Some of these results are doubtful; see the notes after them.", "structure": {"cell": {"a": 5.536, "c": 26.249}, "sites": [["Y", "3a", 0, 0, 0], ["Y", "6c", 0, 0, 0.1423], ["Ag", "6c", 0, 0, 0.3356], ["Al", "3b", 0, 0, 0.5], ["Al", "18h", 0.1631, 0.8369, 0.2501]], "relaxed_in": "r²SCAN", "starting_structure": "a calculated one from the Materials Cloud three-dimensional crystals database, as copied in the data set Massive Atomic Diversity"}, "values": {"replaces": "Ag", "heat_of_solution_from_its_element_eV": 0.01, "chemical_potential_of_the_replaced_atom_for_that_heat_from_its_element_eV": -0.32, "replaces_at_saturation": "Al", "site_at_saturation": ["Al", "3b", 0, 0, 0.5], "heat_of_solution_at_saturation_eV": 0.28, "change_of_volume_Å3_per_solute_atom": -1.7, "solute_moment_μB": 3.6}, "ground_state": {"method": "r²SCAN", "program": "dft", "energy_above_hull_meV_per_atom": 0, "magnetic_order": "none"}, "notes_on_the_results": {"notes": ["Its heat of solution on Ag is 0.01 eV, counted from antiferromagnetic δ-Mn (space group Im-3m, lower in r²SCAN than its usual form). That is for the growth of the host that favours the solute most, with a chemical potential, counted from the element at 0 K, of −0.32 eV for Ag, in equilibrium with solid YAl₂ from the Materials Project and solid YAl₃ from the Materials Project. The heat would be 0.06 eV on Al1, 0.20 eV on Y2, 0.23 eV on Al2 and 0.97 eV on Y1, in the growth that favours each. So those differences needn't be site preferences. The Mn prefers the site of Ag to that of Al1 by 0.36 eV where the host is grown poorest in Ag, the site of Al1 to that of Ag by 0.10 eV where it is poorest in Al, and the site of Y2 to that of Ag by 0.02 eV where it is poorest in Y. At saturation the heat on Al1 is 0.28 eV, with chemical potentials, counted from the elements at 0 K, of −0.21 eV for Mn and −0.44 eV for Al, in equilibrium with solid YAl₂ from the Materials Project, solid MnAl from the Materials Project and solid Y₂Ag₄Al₃ from our own calculations. That heat depends on how stable solid Y₂Ag₄Al₃ really is, for which only a predicted structure was used. The higher the heat at saturation, the less dissolves.", "With the Mn on Ag, relaxing moves the nearest atoms: 6 Al by 0.04 Å inwards on average; 3 Y by 0.01 Å inwards; 3 Ag by 0.02 Å inwards. The Mn ends 0.03 Å off the site, and as nearest neighbours has 6 Al at 2.66 to 2.69 Å, 3 Y at 3.18 Å and 3 Ag at 3.18 Å. By the cell's stress and the host's bulk modulus, each atom of Mn would shrink the crystal by 1.7 Å³, or 9% of a mean atom's volume. The Mn has a moment of 3.65 μB. A real solute's may fluctuate or be screened, which this calculation can't show, and its size and heat depend on it. The cell has a net moment of 4.10 μB, along the solute's.", "On Al1 the Mn would change the volume by +0.6 Å³, has a moment of 3.70 μB, and has 6 Al at 2.68 Å and 6 Y at 3.27 Å. On Y2 it would change the volume by −9.4 Å³, has a moment of 4.18 μB, and has 12 Al at 3.02 to 3.49 Å and 4 Y at 3.42 to 3.46 Å. On Al2 it would change the volume by +1.4 Å³, has a moment of 3.83 μB, and has 5 Al at 2.66 to 2.76 Å, 2 Ag at 2.74 to 2.78 Å and 2 Y at 3.18 Å. On Y1 it would change the volume by −3.6 Å³, ends 0.62 Å off the site, has a moment of 4.44 μB, and has 6 Ag at 3.11 Å, 1 Y at 3.14 Å and 6 Al at 3.19 Å.", "No site between the atoms was calculated. Each cell was relaxed again after the Mn had been pushed 0.3 Å off its place, so that no symmetry could hold it. That lowered the cell's energy by 0.08 eV for the lone Mn on Y1, and the results above are for that form. A lower form may still have been missed. Zero-point motion and the entropy of vibrations are left out."]}, "run_times": {"this_property": ["Choice of a supercell: 3 s on 16 vCPUs (AMD EPYC).", "r²SCAN single point (12 atoms, 784 k-points): 12 s on 16 vCPUs (AMD EPYC).", "r²SCAN single point, 14 runs: from 7 s (12 atoms, 784 k-points) to 4.6 min (48 atoms, 196 k-points, spin-polarised) on 16 vCPUs (AMD EPYC), summing to 16 min.", "r²SCAN relaxation in a fixed cell, 21 runs (48 atoms, 16 k-points): from 11 s (4 steps) to 74 s (spin-polarised, 5 steps) on 16 vCPUs (AMD EPYC), summing to 12 min.", "Together these used 7.6 vCPU-hours.", "Its runs, timed or not, include those on the perfect crystal, but not any shared ones behind its elements' energies and its competing phases."]}}